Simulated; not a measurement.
{"formula": "BaAg(SeO3)2", "space_group": "C2/c", "property": "dielectric response", "method": {"name": "r²SCAN finite displacements for the vibrations and the Born charges, by forces and Berry phases, and HSE06 perturbation theory for the electronic permittivity, at 0 K, in its magnetic order and averaged over that order's domains", "program": "dft", "known_error": "In our tests of this method on magnetic insulators in which HSE06 gave a value, most of them with a U, the electronic permittivity was typically 5% from the measured one (12 crystals, whose mean errors reached 10%), and the static one typically 7% (15, many measured at room temperature, whose mean errors reached 21%), but no tested crystal had a moment on a 4d or 5d metal."}, "notes": ["Perturbation theory here doesn't take r²SCAN with spin, so the electronic permittivity is HSE06's, on the same structure.", "The indices and the reflectance, at normal incidence, hold well below the gap and above the vibrations, and the polarisability is by Clausius and Mossotti's relation. A single permittivity is a mean over directions, and the single index and the reflectance follow from the mean electronic permittivity. The principal indices are listed lowest first, and the birefringence is their spread.", "Tensors have x along a and y in the plane of a and b, and a Born tensor is that of the atom at its site's listed position, with a row for each direction of the field. An element's sites are numbered in the structure's order.", "The listed frequencies are harmonic, at Γ and transverse, with each degenerate set given once. Stability away from Γ wasn't calculated.", "The remaining notes are on the crystal's structure and ground state.", "r²SCAN can choose the wrong magnetic order, or give one to a crystal that really has none."], "caution": "Some of these results are doubtful; see the notes after them.", "values": {"static_permittivity": 8.14, "electronic_permittivity": 3.59, "ionic_permittivity": 4.56, "refractive_index": 1.89, "principal_refractive_indices": [1.645, 1.902, 2.106], "birefringence": 0.462, "reflectance_below_the_gap": 0.095, "electronic_polarisability_Å3_per_formula_unit": 19.6, "static_permittivity_tensor": [[6.07, 0, 0.8], [0, 11.2, 0], [0.8, 0, 7.17]], "electronic_permittivity_tensor": [[2.83, 0, 0.32], [0, 4.44, 0], [0.32, 0, 3.49]], "born_charges_e": [{"site": "Ag", "mean": 1.89, "tensor": [[0.88, -0.06, 0.18], [-0.24, 2.86, -0.18], [-0.05, -0.01, 1.93]]}, {"site": "Ba", "mean": 2.86, "tensor": [[2.57, 0, 0.15], [0, 2.48, 0], [0.38, 0, 3.53]]}, {"site": "Se", "mean": 2.85, "tensor": [[2.23, -0.04, 0.65], [0.44, 4.22, 0.22], [1.34, -0.25, 2.09]]}, {"site": "O1", "mean": -1.75, "tensor": [[-1.09, -0.62, 0.05], [-1.19, -2.97, -0.05], [-0.4, -0.51, -1.19]]}, {"site": "O2", "mean": -1.72, "tensor": [[-1.43, 0.66, -0.02], [1.54, -2.56, 0.41], [-0.59, 0.55, -1.19]]}, {"site": "O3", "mean": -1.75, "tensor": [[-1.44, -0.03, -0.84], [-0.1, -1.36, 0.15], [-0.51, 0.29, -2.44]]}], "infrared_active_frequencies_cm-1": [43, 51, 69, 70, 78, 93, 96, 120, 123, 134, 146, 154, 187, 190, 253, 261, 265, 290, 340, 348, 443, 446, 503, 514, 642, 643, 710, 744, 816, 840], "permittivity_that_each_adds": [0.06, 0.04, 0.2, 0.78, 0.14, 0.29, 0.0, 0.03, 0.19, 0.64, 0.16, 0.0, 0.01, 0.02, 0.55, 0.03, 0.27, 0.0, 0.03, 0.07, 0.0, 0.02, 0.11, 0.0, 0.02, 0.59, 0.24, 0.01, 0.05, 0.0], "other_optical_frequencies_cm-1": [26, 40, 56, 66, 79, 92, 101, 111, 124, 131, 152, 215, 226, 248, 263, 337, 341, 396, 400, 490, 491, 645, 646, 742, 744, 842, 843], "highest_polar_longitudinal_frequency_cm-1": 847}, "structure": {"cell": {"a": 8.033, "b": 5.424, "c": 16.262, "beta": 90.53}, "sites": [["Ag", "4a", 0, 0, 0], ["Ba", "4e", 0, 0.03, 0.25], ["Se", "8f", 0.1253, 0.4959, 0.0993], ["O", "8f", 0.0113, 0.2366, 0.6041], ["O", "8f", 0.034, 0.2834, 0.4097], ["O", "8f", 0.1773, 0.4618, 0.1986]], "relaxed_in": "r²SCAN", "starting_structure": "a calculated one from the Open Quantum Materials Database"}, "ground_state": {"method": "r²SCAN", "program": "dft", "energy_above_hull_meV_per_atom": 61, "magnetic_order": "antiferromagnetic"}, "notes_on_the_results": {"notes": ["Of the 4.56 that the ions add to the mean permittivity, 0.78 comes from the vibration at 70 cm⁻¹ (kinetic energy 46% Ba, 23% Se, 19% O and 12% Ag), 0.64 from that at 134 cm⁻¹ (59% Ba, 22% Se and 14% O) and 0.59 from that at 643 cm⁻¹ (83% O and 17% Se). The lowest vibration that adds 0.1 or more is at 69 cm⁻¹ (53% Ba and 37% Ag), and adds 0.20. The polar vibrations' mean frequency, weighted by what each adds and taken over inverse squares, is 114 cm⁻¹. That leaves out those under 51 cm⁻¹, which together add only 0.06.", "The lowest optical vibration's kinetic energy is 44% Ba, 31% Se and 25% O, and the highest one's 85% O and 15% Se.", "Where the gap without exact exchange is narrow or closed, as it is here, HSE06's electronic permittivity can be far off.", "The structure's symmetry forbids piezoelectricity.", "For comparison, the crystal was relaxed again and calculated wholly in PBEsol, with a U of 5 eV on Ag. Its volume there is 0.8% smaller. Its gap on the k-mesh is then 0.86 eV. That gives a mean electronic permittivity of 4.69 and a static one of 9.47, with the lowest vibration at 25 cm⁻¹. That relaxation, and any run in PBEsol with phonons or Berry phases, count in this record's times, but not in its values.", "The remaining notes are on the crystal's structure and ground state.", "Without a U, the gap in r²SCAN of a compound with moments on an open d shell can be several times too narrow."]}, "run_times": {"this_property": ["r²SCAN finite-difference Γ-point phonons with their ground state (40 atoms, 36 k-points, spin-polarised): 83 min on 16 vCPUs (Intel Xeon).", "r²SCAN single point with Berry-phase polarisation, 61 runs (40 atoms, 96 k-points, spin-polarised): 81 s to 7.2 min each on 16 vCPUs, summing to 4.2 h.", "HSE06 single point (40 atoms, 12 k-points, spin-polarised): 2.3 min on 16 vCPUs (Intel Xeon).", "HSE06 DFPT permittivity and Born charges with their ground state (40 atoms, 12 k-points, further k-points of its own for the field's response, spin-polarised): 29 min on 32 vCPUs (Intel Xeon).", "PBEsol+U single point, 4 runs (40 atoms, spin-polarised): from 15 s (16 k-points) to 50 s (56 k-points) on 16 vCPUs, summing to 2.0 min.", "PBEsol+U search for the lowest filling of the orbitals (40 atoms, 6 k-points, spin-polarised, light settings): 49 s on 4 vCPUs (Intel Xeon).", "PBEsol+U relaxation (40 atoms, 30 k-points, spin-polarised, 9 steps): 82 s on 16 vCPUs (Intel Xeon).", "PBEsol+U single point with band energies, 2 runs (40 atoms, 56 k-points, spin-polarised): 2.0 min (bands at 128 k-points) and 3.2 min (bands at 60 k-points) on 16 vCPUs.", "PBEsol+U DFPT Γ-point phonons, permittivity and Born charges with their ground state (40 atoms, 36 k-points, further k-points of its own for the field's response, spin-polarised): 44 min on 16 vCPUs (Intel Xeon).", "Together these used 119 vCPU-hours."]}}